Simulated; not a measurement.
{"formula": "TlCuPu2Se4", "space_group": "Cmcm", "property": "band gap", "method": {"name": "HSE06, without phonons or spin–orbit coupling", "program": "dft", "known_error": "We have no test on such magnets, and in our tests on four magnetic dioxides of actinides HSE06 missed the measured gap by 0.3 eV on average."}, "notes": ["Whether the gap is direct is judged in the zone of the magnetic cell, which is twice as large as the crystal's primitive cell and folds its bands.", "Spin–orbit coupling, which is left out, may narrow this gap.", "In our tests on 202 insulators with thallium, it took 0.15 eV off the gap in the median, and up to 1.0.", "The remaining notes are on the crystal's structure and ground state.", "A partly filled 5f shell has several states in r²SCAN, and a calculation can end in one that is up to 0.1 eV per atom above the lowest, with another gap and another ranking of the magnetic orders.", "r²SCAN puts the filled 5f levels of plutonium too high and the empty ones too low, so the real gap may be much wider than r²SCAN's.", "r²SCAN+rVV10 can choose the wrong magnetic order, or give one to a crystal that really has none."], "caution": "The crystal's structure or ground state is in some doubt; see the notes after the results.", "structure": {"cell": {"a": 4.137, "b": 14.379, "c": 14.234}, "sites": [["Tl", "4c", 0, 0.1107, 0.25], ["Cu", "4c", 0, 0.841, 0.25], ["Pu", "8f", 0, 0.367, 0.0612], ["Se", "4a", 0, 0, 0], ["Se", "4c", 0, 0.4359, 0.25], ["Se", "8f", 0, 0.2632, 0.6154]], "relaxed_in": "r²SCAN+rVV10", "starting_structure": "a calculated one from the Alexandria database"}, "values": {"band_gap_eV": 1.4, "gap_type": "direct", "least_direct_gap_eV": 1.4, "band_gap_with_spin_orbit_eV": null}, "ground_state": {"method": "r²SCAN+rVV10", "program": "dft", "energy_above_hull_meV_per_atom": 3, "band_gap_eV": 0.45, "band_gap_with_spin_orbit_eV": 0.39, "magnetic_order": "antiferromagnetic"}, "notes_on_the_results": {"notes": ["HSE06 with spin–orbit coupling isn't set up here for magnets. The change that the coupling makes in r²SCAN+rVV10 would leave a gap of 1.34 eV, but what it does to this partly filled shell there needn't hold in HSE06.", "The remaining notes are on the crystal's structure and ground state.", "The ground state's moments on plutonium are the spins alone, without the orbital moments that spin–orbit coupling brings. The real moments on plutonium, and their order, may be quite different, or they may vanish.", "The ground state's band edges weren't searched for again with spin–orbit coupling, so its gap with that may be too wide.", "A run with spin–orbit coupling can settle in several states, so it was started both afresh and from the saved density of a run without the coupling. The start from the density gives the values with the coupling, since it ended 62 meV per Pu atom below the fresh start, which had a gap of 0.12 eV. These starts can't rule out a still lower state. Each run that read the density was on the DFT code, and its time includes a repeat of the run that saved it."]}, "run_times": {"this_property": ["HSE06 single point with band energies, 2 runs (32 atoms, 6 k-points, bands at 7 k-points, spin-polarised): 22 to 30 min each on 32 vCPUs (Intel Xeon).", "PBEsol+U single point, 2 runs (32 atoms, 4 k-points, spin-polarised): 98 s to 3.8 min each on 4 vCPUs (Intel Xeon).", "PBEsol+U search for the lowest filling of the orbitals (32 atoms, 4 k-points, spin-polarised, light settings): 6.1 min on 16 vCPUs (Intel Xeon).", "Together these used 29 vCPU-hours."]}}